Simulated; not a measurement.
{"formula": "FeF2·2H2O", "space_group": "C2/m", "property": "magnetic ground state among collinear orders", "method": {"name": "r²SCAN+U+rVV10 (U = 2.5 eV on Fe)", "program": "dft", "known_error": "On oxides and halides with a U in our tests, it told rightly whether a magnet has a net moment or is an antiferromagnet in 158 of 184, missed measured ordered moments by 0.3 μB on average, and gave an order to 10 of 11 that really have none. Its competing phases and elements may have used any of our builds. Put on one zero, their energies agreed within 0.13 meV per atom in nine of ten, but about one magnetic run in fifty ended in another state."}, "notes": ["The moments are spins alone, and a site's is that within a sphere whose radius is about 0.4 of its atom's shortest bond.", "In our tests on oxides, the gap in r²SCAN with a U missed measured ones by 0.5 eV on average, and was about as often too wide as too narrow."], "caution": "Some of these results are doubtful; see the notes after them.", "structure": {"cell": {"a": 6.292, "b": 7.805, "c": 3.176, "beta": 100.72}, "sites": [["Fe", "2a", 0, 0, 0], ["O", "4g", 0, 0.2666, 0], ["H", "8j", 0.1044, 0.3406, 0.1807], ["F", "4i", 0.2208, 0, 0.5969]], "relaxed_in": "r²SCAN+U+rVV10 (U = 2.5 eV on Fe)", "starting_structure": "a calculated one, made by putting other elements into a structure from the Materials Project or the Crystallography Open Database and relaxing it with the learned potential PET-OMat"}, "values": {"magnetic_order": "antiferromagnetic", "kind_of_order_is_decided_in_this_method": true, "net_moment_μB_per_formula_unit": 0.0, "site_moments_μB": {"Fe": [3.49, -3.49], "F": [0.06, -0.06]}, "list_of_orders": [{"order": "the ground state's order (spins opposed in none of the Fe–Fe pairs at 3.18 Å, all at 5.01 Å and all at 5.61 Å)", "energy_meV_per_magnetic_atom": -1.0}, {"order": "spins opposed in none of the Fe–Fe pairs at 3.18 Å, half at 5.01 Å and half at 5.61 Å", "energy_meV_per_magnetic_atom": -0.5}, {"order": "spins opposed in half of the Fe–Fe pairs at 3.18 Å, half at 5.01 Å and all at 5.61 Å", "energy_meV_per_magnetic_atom": -0.2}, {"order": "parallel spins", "energy_meV_per_magnetic_atom": 0}, {"order": "spins opposed in all of the Fe–Fe pairs at 3.18 Å, none at 5.01 Å and all at 5.61 Å", "energy_meV_per_magnetic_atom": 0.6}]}, "ground_state": {"method": "r²SCAN+U+rVV10", "program": "dft", "energy_above_hull_meV_per_atom": 0}, "notes_on_the_results": {"notes": ["By their coarse meshes of k-points, the list's energies can be several meV off.", "Spins are parallel out to 3.18 Å, and opposed in all of the Fe–Fe pairs at 5.01 Å and in all at 5.61 Å. The spins form alternating (010) layers, 3.9 Å apart.", "This is the lowest state found from 13 collinear starts. The list's distances and energies, per Fe, are from rougher runs with fewer k-points, on the structure relaxed from parallel spins. With the full k-points, and relaxed only where that promised a gain, this state lies 1.0 meV per Fe below parallel spins. Relaxing this order promised next to no gain, so its structure is the one to which the parallel start relaxed. The list leaves out further states, from +0.4 up.", "The electrons with a U may settle in several states, and this is the lowest that a search found in this cell."]}}